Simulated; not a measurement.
{"formula": "CuPtRhS4", "space_group": "Imma", "property": "Seebeck coefficient against doping and temperature", "of": {"carriers": "electrons"}, "method": {"name": "Boltzmann equation at a constant relaxation time, on HSE06's bands with spin–orbit coupling, as our own script fitted them to its levels and r²SCAN's", "program": "The DFT code and BoltzTraP2 26.3.1", "known_error": "In our tests on 16 doped crystals with gaps under 1 eV in r²SCAN, it missed 66 measured coefficients by 20 μV/K in the median, and nine in ten by under 70."}, "notes": ["BoltzTraP2 interpolated the bands from 380 k-points that symmetry leaves distinct, and misses further points near the edges by about 1 meV.", "Each mass is that of one parabolic band with as many electrons and the same conductivity or Seebeck coefficient. Those are of the electrons alone, and count the undoped crystal's own among them.", "The values without an axis are for grains of all orientations side by side.", "While one sign of carrier conducts, the coefficient depends on how the relaxation time changes with energy, and not on its length. The second set of values has scattering in proportion to the density of states, which in doped crystals missed measurements by more, nearly always falling short, and sometimes had the wrong sign.", "The highest power factor is sought among the dopings of 10¹⁷ to 10²¹ per cm³ that give the coefficient the carriers' own sign, and leave the Fermi level within 0.5 eV of the gap.", "Doping only moves the Fermi level in the static crystal's bands, which is crude at 10²¹ per cm³. Phonon drag and polarons are left out, and whether the crystal can be so doped or so heated isn't calculated.", "The remaining notes are on the crystal's structure and ground state.", "r²SCAN puts Cu's and Ag's filled d levels too high, so such a compound's gap is typically 0.6 to 1.1 eV too narrow, and can close."], "caution": "Some of these results are doubtful; see the notes after them.", "structure": {"cell": {"a": 6.953, "b": 7.032, "c": 9.889}, "sites": [["Cu", "4e", 0, 0.25, 0.6298], ["Pt", "4a", 0, 0, 0], ["Rh", "4c", 0.25, 0.25, 0.25], ["S", "8h", 0, 0.021, 0.2415], ["S", "8i", 0.2326, 0.25, 0.0107]], "relaxed_in": "r²SCAN", "starting_structure": "a calculated one from the Alexandria database"}, "values": {"net_doping_per_cm3": [1e+18, 1e+19, 1e+20, 1e+21], "seebeck_coefficient_microvolt_per_K": {"300 K": [-527, -331, -153, -46], "600 K": [-626, -429, -238, -89], "900 K": [-673, -487, -293, -124]}, "seebeck_coefficient_with_scattering_by_density_of_states_microvolt_per_K": {"300 K": [-469, -275, -108, -13], "600 K": [-563, -366, -178, -37], "900 K": [-614, -419, -226, -66]}, "seebeck_coefficient_by_axis_microvolt_per_K": {"a": {"300 K": [-528, -332, -153, -46], "600 K": [-626, -428, -237, -88], "900 K": [-671, -486, -292, -123]}, "b": {"300 K": [-524, -329, -152, -47], "600 K": [-626, -428, -238, -92], "900 K": [-676, -488, -294, -127]}, "c": {"300 K": [-529, -333, -154, -46], "600 K": [-627, -430, -239, -87], "900 K": [-673, -486, -292, -121]}}, "conductivity_over_relaxation_time_1e18_per_ohm_m_s": {"300 K": [0.06, 0.59, 5.7, 48], "600 K": [0.055, 0.55, 5.4, 46], "900 K": [0.052, 0.5, 4.9, 43]}, "conductivity_over_relaxation_time_by_axis_1e18_per_ohm_m_s": {"a": {"300 K": [0.061, 0.6, 5.9, 49], "600 K": [0.056, 0.56, 5.5, 46], "900 K": [0.053, 0.51, 5.0, 43]}, "b": {"300 K": [0.065, 0.64, 6.2, 52], "600 K": [0.059, 0.59, 5.8, 50], "900 K": [0.056, 0.54, 5.3, 47]}, "c": {"300 K": [0.053, 0.53, 5.2, 45], "600 K": [0.05, 0.5, 4.9, 42], "900 K": [0.047, 0.45, 4.5, 39]}}, "undoped_seebeck_coefficient_microvolt_per_K": {"900 K": -547}, "undoped_seebeck_coefficient_with_scattering_by_density_of_states_microvolt_per_K": {"900 K": -730}, "undoped_seebeck_coefficient_by_axis_microvolt_per_K": {"a": {"900 K": -504}, "b": {"900 K": -584}, "c": {"900 K": -554}}, "undoped_conductivity_over_relaxation_time_1e18_per_ohm_m_s": {"900 K": 0.01}, "undoped_conductivity_over_relaxation_time_by_axis_1e18_per_ohm_m_s": {"a": {"900 K": 0.01}, "b": {"900 K": 0.011}, "c": {"900 K": 0.0091}}, "undoped_carriers_of_each_sign_per_cm3": {"900 K": 1.7e+17}, "fermi_level_above_the_conduction_band_bottom_eV": {"300 K": [-0.09, -0.03, 0.05, 0.24], "600 K": [-0.24, -0.12, 0.01, 0.22], "900 K": [-0.42, -0.24, -0.06, 0.2]}, "conductivity_mass_in_electron_masses": {"300 K": [0.47, 0.48, 0.49, 0.58], "600 K": [0.51, 0.51, 0.52, 0.62], "900 K": [0.56, 0.56, 0.57, 0.66]}, "seebeck_mass_in_electron_masses": {"300 K": [1.3, 1.3, 1.4, 1.6], "600 K": [1.4, 1.4, 1.4, 1.6], "900 K": [1.5, 1.5, 1.5, 1.6]}, "highest_power_factor_over_relaxation_time_1e10_W_per_m_K2_s": {"300 K": 14, "600 K": 39, "900 K": 67}, "doping_at_that_power_factor_per_cm3": {"300 K": 2e+20, "600 K": 4e+20, "900 K": 7e+20}, "seebeck_coefficient_at_that_power_factor_microvolt_per_K": {"300 K": -122, "600 K": -132, "900 K": -146}, "gap_of_these_bands_eV": 1.32}, "ground_state": {"method": "r²SCAN", "program": "dft", "energy_above_hull_meV_per_atom": 0, "magnetic_order": "none"}, "notes_on_the_results": {"notes": ["The bands are r²SCAN's, corrected by a fit to HSE06's own levels at 36 k-points. Near the edges the fit misses a point that is left out of it by about 7 meV, on average.", "The bands have a gap of 1.32 eV, against a gap of 0.69 eV in r²SCAN with spin–orbit coupling.", "Within 0.3 eV of their bottom, the conduction bands have minima at a point near k = (0.51, 0.44, 0.01) (4 valleys), at the zone-boundary point k = (0, 0, 1) (one valley, 0.01 eV higher) and at the zone-boundary point k = (0, 0, 1) (one valley, 0.17 eV higher). Here k is in the reciprocal axes of the conventional cell. Near the valence band's top the fit misses one of HSE06's own levels by 27 meV. Valleys with a barrier of under 15 meV between them count as one.", "The undoped crystal's own electrons and holes change the coefficient by 10 μV/K or more up to 10¹⁸ per cm³ at 900 K, and the second set's often at heavier doping and lower temperature too. Those values hang on the gap, and on giving electrons and holes the same relaxation time.", "The undoped values hang on the gap, and the coefficient above all on the assumption that electrons and holes have the same relaxation time. At 300 and 600 K the gap is too wide for the sums to give them."]}, "run_times": {"this_property": ["r²SCAN+SOC single point with band energies, 10 runs (14 atoms, 72 k-points): from 7 s (bands at 6 k-points) to 29 s (bands at 60 k-points) on 16 vCPUs, summing to 3.4 min.", "Gaussian-process model of a hybrid's correction to the bands, 3 runs: 2 s each on 4 vCPUs (AMD EPYC), summing to 6 s.", "HSE06+SOC single point with band energies, 2 runs (14 atoms, 16 k-points, light settings): 63 s (bands at 12 k-points) and 90 s (bands at 18 k-points) on 16 vCPUs (AMD EPYC).", "BoltzTraP2, band interpolation and Boltzmann transport (14 atoms, 12 bands, 380 irreducible k-points): 13 s on 4 vCPUs (AMD EPYC).", "BoltzTraP2, band interpolation and search for valleys (14 atoms, 12 bands, 380 irreducible k-points): 10 s on 4 vCPUs (AMD EPYC).", "Together these used 96 vCPU-minutes."]}}